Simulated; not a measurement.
{"series": "ZrO2 with 2 Al on cation sites, 1 anion vacancy and n uncompensated anion vacancies, in a cell of 32 formula units, stress-free", "what_changes": "the number n", "about": "These values are gathered from the members' own records, and the series may have further members that aren't given here. A pair of members is compared in the methods that have both. The methods disagree on it if two put it in opposite orders, each by more than any stated margin, and it's otherwise too close to tell if one is within that margin. Signs are counted likewise. A percentage is null where the mean size is within the margin. Agreement between methods doesn't show that they're right.", "quantities": [{"quantity": "the monoclinic (P2₁/c) phase's energy over the polar phase's, in meV per formula unit", "methods_and_checks": ["DFT, from structures that the learned potential PET-MAD proposed. Each semilocal functional has its own relaxations, and any other method is a single point on those of r²SCAN+rVV10. The nearest checks against measurements follow, for r²SCAN+rVV10. The tetragonal phase's energy over the monoclinic's at 0 K, against the heats of that change in hot HfO2 and ZrO2: 28% too high on 2 values (mark 30%); the change is 98% off. This missed our marks. Whether the dopants with which one lab found a high remanent polarisation (Y, La, Sr, Ba, Nd, Sm and Er) favour polar over monoclinic HfO2, at 6.25%, more than those with a low one (Al, Ga, In, Mg, Co and Ni): 42 of 42 pairs go the right way. This met our marks. The order within either group wasn't tested. Which way HfO2's phases move with more Y, Sr, Ba, Mg or Ce, against experiment: 5 of 6 go the right way. This met our marks. The wrong one is Mg's."], "members": [{"member": "n = 0 (Zr30Al2O63)", "r²SCAN+rVV10": -27.0, "r²SCAN": -43.3, "PBEsol": -45.3, "LDA": -30.7, "HSE06": -58.2}, {"member": "n = 1 (Zr30Al2O62)", "r²SCAN+rVV10": -9.5, "r²SCAN": -26.9, "PBEsol": -28.1, "LDA": -12.1, "HSE06": -41.7}, {"member": "n = 2 (Zr30Al2O61)", "r²SCAN+rVV10": 5.5, "r²SCAN": -11.2, "PBEsol": -13.1, "LDA": 2.0, "HSE06": -24.8}], "agreement": {"margin": 2.0, "all methods": {"on_each_member's_sign": {"agree": 2, "disagree": 1}, "on_each_pair's_order": {"agree": 3, "disagree": 0}}, "r²SCAN against r²SCAN+rVV10": {"on_each_member's_sign": {"agree": 2, "disagree": 1}, "on_each_pair's_order": {"agree": 3, "disagree": 0}, "mean_difference": -16.8, "mean_absolute_difference_as_percent_of_the_mean_size": 120.0, "mean_absolute_difference_in_changes_between_members_as_percent_of_their_mean_size": 3.4}, "PBEsol against r²SCAN+rVV10": {"on_each_member's_sign": {"agree": 2, "disagree": 1}, "on_each_pair's_order": {"agree": 3, "disagree": 0}, "mean_difference": -18.5, "mean_absolute_difference_as_percent_of_the_mean_size": 132.1, "mean_absolute_difference_in_changes_between_members_as_percent_of_their_mean_size": 0.9}, "LDA against r²SCAN+rVV10": {"on_each_member's_sign": {"agree": 2, "disagree": 0, "too_close_to_tell": 1}, "on_each_pair's_order": {"agree": 3, "disagree": 0}, "mean_difference": -3.27, "mean_absolute_difference_as_percent_of_the_mean_size": 23.3, "mean_absolute_difference_in_changes_between_members_as_percent_of_their_mean_size": 3.4}, "HSE06 against r²SCAN+rVV10": {"on_each_member's_sign": {"agree": 2, "disagree": 1}, "on_each_pair's_order": {"agree": 3, "disagree": 0}, "mean_difference": -31.2, "mean_absolute_difference_as_percent_of_the_mean_size": 223.1, "mean_absolute_difference_in_changes_between_members_as_percent_of_their_mean_size": 5.8}}}, {"quantity": "the tetragonal (P4₂/nmc) phase's energy over the polar phase's, in meV per formula unit", "methods_and_checks": ["DFT, from structures that the learned potential PET-MAD proposed. Each semilocal functional has its own relaxations, and any other method is a single point on those of r²SCAN+rVV10. The nearest checks against measurements follow, for r²SCAN+rVV10. The tetragonal phase's energy over the monoclinic's at 0 K, against the heats of that change in hot HfO2 and ZrO2: 28% too high on 2 values (mark 30%); the change is 98% off. This missed our marks. Whether the dopants with which one lab found a high remanent polarisation (Y, La, Sr, Ba, Nd, Sm and Er) favour polar over monoclinic HfO2, at 6.25%, more than those with a low one (Al, Ga, In, Mg, Co and Ni): 42 of 42 pairs go the right way. This met our marks. The order within either group wasn't tested. Which way HfO2's phases move with more Y, Sr, Ba, Mg or Ce, against experiment: 5 of 6 go the right way. This met our marks. The wrong one is Mg's."], "members": [{"member": "n = 0 (Zr30Al2O63)", "r²SCAN+rVV10": -1.9, "r²SCAN": 1.7, "PBEsol": 0.0, "LDA": -14.0, "HSE06": 3.8}, {"member": "n = 1 (Zr30Al2O62)", "r²SCAN+rVV10": 8.5, "r²SCAN": 11.7, "PBEsol": 9.8, "LDA": -3.6, "HSE06": 13.0}, {"member": "n = 2 (Zr30Al2O61)", "r²SCAN+rVV10": 11.8, "r²SCAN": 15.1, "PBEsol": 11.6, "LDA": -1.8, "HSE06": 14.9}], "agreement": {"margin": 2.0, "all methods": {"on_each_member's_sign": {"agree": 0, "disagree": 2, "too_close_to_tell": 1}, "on_each_pair's_order": {"agree": 2, "disagree": 0, "too_close_to_tell": 1}}, "r²SCAN against r²SCAN+rVV10": {"on_each_member's_sign": {"agree": 2, "disagree": 0, "too_close_to_tell": 1}, "on_each_pair's_order": {"agree": 3, "disagree": 0}, "mean_difference": 3.37, "mean_absolute_difference_as_percent_of_the_mean_size": 45.5, "mean_absolute_difference_in_changes_between_members_as_percent_of_their_mean_size": 2.9}, "PBEsol against r²SCAN+rVV10": {"on_each_member's_sign": {"agree": 2, "disagree": 0, "too_close_to_tell": 1}, "on_each_pair's_order": {"agree": 2, "disagree": 0, "too_close_to_tell": 1}, "mean_difference": 1.0, "mean_absolute_difference_as_percent_of_the_mean_size": 15.3, "mean_absolute_difference_in_changes_between_members_as_percent_of_their_mean_size": 15.3}, "LDA against r²SCAN+rVV10": {"on_each_member's_sign": {"agree": 0, "disagree": 1, "too_close_to_tell": 2}, "on_each_pair's_order": {"agree": 2, "disagree": 0, "too_close_to_tell": 1}, "mean_difference": -12.6, "mean_absolute_difference_as_percent_of_the_mean_size": 170.3, "mean_absolute_difference_in_changes_between_members_as_percent_of_their_mean_size": 10.9}, "HSE06 against r²SCAN+rVV10": {"on_each_member's_sign": {"agree": 2, "disagree": 0, "too_close_to_tell": 1}, "on_each_pair's_order": {"agree": 2, "disagree": 0, "too_close_to_tell": 1}, "mean_difference": 4.43, "mean_absolute_difference_as_percent_of_the_mean_size": 59.9, "mean_absolute_difference_in_changes_between_members_as_percent_of_their_mean_size": 19.0}}}, {"quantity": "the polar phase's gap, in eV", "methods_and_checks": ["DFT, from structures that the learned potential PET-MAD proposed. Each semilocal functional has its own relaxations, and any other method is a single point on those of r²SCAN+rVV10. The gap counts a defect's level. The nearest checks against measurements follow. The HSE06 gap, against a film of Hf0.5Zr0.5O2: 6% too high on 1 value (mark 10%). This met our marks."], "members": [{"member": "n = 0 (Zr30Al2O63)", "r²SCAN+rVV10": 4.04, "r²SCAN": 4.06, "PBEsol": 3.59, "LDA": 3.6, "HSE06": 5.16}, {"member": "n = 1 (Zr30Al2O62)", "r²SCAN+rVV10": 1.51, "r²SCAN": 1.53, "PBEsol": 1.19, "LDA": 1.14, "HSE06": 2.1}, {"member": "n = 2 (Zr30Al2O61)", "r²SCAN+rVV10": 1.04, "r²SCAN": 1.06, "PBEsol": 0.74, "LDA": 0.69, "HSE06": 1.62}], "agreement": {"margin": 0.03, "all methods": {"on_each_member's_sign": {"agree": 3, "disagree": 0}, "on_each_pair's_order": {"agree": 3, "disagree": 0}}, "r²SCAN against r²SCAN+rVV10": {"on_each_member's_sign": {"agree": 3, "disagree": 0}, "on_each_pair's_order": {"agree": 3, "disagree": 0}, "mean_difference": 0.02, "mean_absolute_difference_as_percent_of_the_mean_size": 0.9, "mean_absolute_difference_in_changes_between_members_as_percent_of_their_mean_size": 0.0}, "PBEsol against r²SCAN+rVV10": {"on_each_member's_sign": {"agree": 3, "disagree": 0}, "on_each_pair's_order": {"agree": 3, "disagree": 0}, "mean_difference": -0.357, "mean_absolute_difference_as_percent_of_the_mean_size": 16.2, "mean_absolute_difference_in_changes_between_members_as_percent_of_their_mean_size": 5.0}, "LDA against r²SCAN+rVV10": {"on_each_member's_sign": {"agree": 3, "disagree": 0}, "on_each_pair's_order": {"agree": 3, "disagree": 0}, "mean_difference": -0.387, "mean_absolute_difference_as_percent_of_the_mean_size": 17.6, "mean_absolute_difference_in_changes_between_members_as_percent_of_their_mean_size": 3.0}, "HSE06 against r²SCAN+rVV10": {"on_each_member's_sign": {"agree": 3, "disagree": 0}, "on_each_pair's_order": {"agree": 3, "disagree": 0}, "mean_difference": 0.763, "mean_absolute_difference_as_percent_of_the_mean_size": 34.7, "mean_absolute_difference_in_changes_between_members_as_percent_of_their_mean_size": 18.0}}}, {"quantity": "the barrier to uniform reversal across the cation planes, in meV per formula unit", "methods_and_checks": ["DFT, from structures that the learned potential PET-MAD proposed. Each semilocal functional has its own relaxations, and any other method is a single point on those of r²SCAN+rVV10. A barrier is its top over the starting state, so it leaves out the larger climb from any lower structure on the way. Barriers have no measured values. The nearest checks against measurements follow, for r²SCAN+rVV10. The steepest slope of a uniform reversal's energy against its polarisation, on the route where it's least, against the coercive fields along c of (111) HfO2 films with Ce, Y or Zr: 7.7 times as large on 5 values (mark 50%). This missed our marks. Films switch by nuclei and moving walls."], "members": [{"member": "n = 0 (Zr30Al2O63)", "r²SCAN+rVV10": 126.6, "r²SCAN": 139.7, "PBEsol": 126.5, "LDA": 122.1, "HSE06": 158.0}, {"member": "n = 1 (Zr30Al2O62)", "r²SCAN+rVV10": 128.1, "r²SCAN": 139.6, "PBEsol": 127.3, "LDA": 123.4, "HSE06": 156.3}, {"member": "n = 2 (Zr30Al2O61)", "r²SCAN+rVV10": 139.1, "r²SCAN": 150.9, "PBEsol": 134.3, "LDA": 130.1, "HSE06": 166.4}], "agreement": {"margin": 2.0, "all methods": {"on_each_member's_sign": {"agree": 3, "disagree": 0}, "on_each_pair's_order": {"agree": 2, "disagree": 0, "too_close_to_tell": 1}}, "r²SCAN against r²SCAN+rVV10": {"on_each_member's_sign": {"agree": 3, "disagree": 0}, "on_each_pair's_order": {"agree": 2, "disagree": 0, "too_close_to_tell": 1}, "mean_difference": 12.1, "mean_absolute_difference_as_percent_of_the_mean_size": 9.2, "mean_absolute_difference_in_changes_between_members_as_percent_of_their_mean_size": 12.8}, "PBEsol against r²SCAN+rVV10": {"on_each_member's_sign": {"agree": 3, "disagree": 0}, "on_each_pair's_order": {"agree": 2, "disagree": 0, "too_close_to_tell": 1}, "mean_difference": -1.9, "mean_absolute_difference_as_percent_of_the_mean_size": 1.4, "mean_absolute_difference_in_changes_between_members_as_percent_of_their_mean_size": 37.6}, "LDA against r²SCAN+rVV10": {"on_each_member's_sign": {"agree": 3, "disagree": 0}, "on_each_pair's_order": {"agree": 2, "disagree": 0, "too_close_to_tell": 1}, "mean_difference": -6.07, "mean_absolute_difference_as_percent_of_the_mean_size": 4.6, "mean_absolute_difference_in_changes_between_members_as_percent_of_their_mean_size": 36.0}, "HSE06 against r²SCAN+rVV10": {"on_each_member's_sign": {"agree": 3, "disagree": 0}, "on_each_pair's_order": {"agree": 2, "disagree": 0, "too_close_to_tell": 1}, "mean_difference": 29.0, "mean_absolute_difference_as_percent_of_the_mean_size": 22.1, "mean_absolute_difference_in_changes_between_members_as_percent_of_their_mean_size": 32.8}}}, {"quantity": "the polarisation that reverses by the tetragonal structure, in μC/cm²", "methods_and_checks": ["DFT, from structures that the learned potential PET-MAD proposed. Each semilocal functional has its own relaxations, and any other method is a single point on those of r²SCAN+rVV10. The nearest checks against measurements follow, for r²SCAN+rVV10. The polarisation by the tetragonal route, against spontaneous ones inferred from Y-doped HfO2 films: 12% off on 3 values (mark 20%). This met our marks. That polarisation, against √3 times the remanent one of (111) HfO2 films with Ce, Y or Zr: 2.1 times as large on 5 values (mark 20%); the changes are 46% off; 2 of 2 go the right way. This missed our marks. A remanent value counts only the part of a film that is polar and switches."], "members": [{"member": "n = 0 (Zr30Al2O63)", "note": "No value, as the reversed state relaxed to a structure nearer to the tetragonal phase."}, {"member": "n = 1 (Zr30Al2O62)", "note": "Its own record lists a doubt. In LDA, the reversed state of the route by the tetragonal structure relaxed to a structure nearer to the tetragonal phase.", "r²SCAN+rVV10": 48.5, "r²SCAN": 46.3, "PBEsol": 44.1}, {"member": "n = 2 (Zr30Al2O61)", "note": "Its own record lists a doubt. In r²SCAN, the reversed state of the route by the tetragonal structure relaxed to a structure nearer to the tetragonal phase. In LDA, the reversed state of the route by the tetragonal structure relaxed to a structure nearer to the tetragonal phase.", "r²SCAN+rVV10": 48.8, "PBEsol": 50.5}], "agreement": {"margin": 0.3, "all methods": {"on_each_member's_sign": {"agree": 2, "disagree": 0}, "on_each_pair's_order": {"agree": 0, "disagree": 0, "too_close_to_tell": 1}}, "PBEsol against r²SCAN+rVV10": {"on_each_member's_sign": {"agree": 2, "disagree": 0}, "on_each_pair's_order": {"agree": 0, "disagree": 0, "too_close_to_tell": 1}, "mean_difference": -1.35, "mean_absolute_difference_as_percent_of_the_mean_size": 6.3, "mean_absolute_difference_in_changes_between_members_as_percent_of_their_mean_size": null}}}, {"quantity": "the polarisation that reverses across the cation planes, in μC/cm²", "methods_and_checks": ["DFT, from structures that the learned potential PET-MAD proposed. Each semilocal functional has its own relaxations, and any other method is a single point on those of r²SCAN+rVV10. The nearest checks against measurements follow, for r²SCAN+rVV10. The polarisation by the tetragonal route, against spontaneous ones inferred from Y-doped HfO2 films: 12% off on 3 values (mark 20%). This met our marks. That polarisation, against √3 times the remanent one of (111) HfO2 films with Ce, Y or Zr: 2.1 times as large on 5 values (mark 20%); the changes are 46% off; 2 of 2 go the right way. This missed our marks. A remanent value counts only the part of a film that is polar and switches."], "members": [{"member": "n = 0 (Zr30Al2O63)", "r²SCAN+rVV10": 73.8, "r²SCAN": 75.2, "PBEsol": 72.2, "LDA": 72.3}, {"member": "n = 1 (Zr30Al2O62)", "r²SCAN+rVV10": 71.9, "r²SCAN": 73.6, "PBEsol": 70.3, "LDA": 70.3}, {"member": "n = 2 (Zr30Al2O61)", "r²SCAN+rVV10": 71.0, "r²SCAN": 72.3, "PBEsol": 70.0, "LDA": 70.4}], "agreement": {"margin": 0.3, "all methods": {"on_each_member's_sign": {"agree": 3, "disagree": 0}, "on_each_pair's_order": {"agree": 2, "disagree": 0, "too_close_to_tell": 1}}, "r²SCAN against r²SCAN+rVV10": {"on_each_member's_sign": {"agree": 3, "disagree": 0}, "on_each_pair's_order": {"agree": 3, "disagree": 0}, "mean_difference": 1.47, "mean_absolute_difference_as_percent_of_the_mean_size": 2.0, "mean_absolute_difference_in_changes_between_members_as_percent_of_their_mean_size": 14.3}, "PBEsol against r²SCAN+rVV10": {"on_each_member's_sign": {"agree": 3, "disagree": 0}, "on_each_pair's_order": {"agree": 2, "disagree": 0, "too_close_to_tell": 1}, "mean_difference": -1.4, "mean_absolute_difference_as_percent_of_the_mean_size": 1.9, "mean_absolute_difference_in_changes_between_members_as_percent_of_their_mean_size": 21.4}, "LDA against r²SCAN+rVV10": {"on_each_member's_sign": {"agree": 3, "disagree": 0}, "on_each_pair's_order": {"agree": 2, "disagree": 0, "too_close_to_tell": 1}, "mean_difference": -1.23, "mean_absolute_difference_as_percent_of_the_mean_size": 1.7, "mean_absolute_difference_in_changes_between_members_as_percent_of_their_mean_size": 35.7}}}]}